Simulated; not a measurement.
{"formula": "Sr2ZnP2", "space_group": "Ibam", "property": "doping limits", "method": {"name": "r²SCAN+rVV10 supercells of the charged native defects, at one k-point, corrected for their size, and set against HSE06's band edges", "program": "VASP 6.6.1, with our DFT code for the band edges and the permittivity, and pydefect 0.10.1 for the correction", "known_error": "Where two crystals' limits differed by 0.75 eV or more, the one with the lower value had reached the higher measured carrier density in 26 of 26 p-type pairs, mostly against three oxides, and 36 of 47 n-type ones, and in wide gaps the limits can be too hopeful by 0.7 eV or more."}, "notes": ["The limits are from vacancies of Sr, Zn and P; interstitial Sr, Zn and P; the antisites P on Sr, P on Zn, Sr on P and Zn on P. Net charges are in brackets, with any spin. With its electrons paired, each is taken at its usual charges, or, if it has none, at growing charges of both signs, up to one that is too great for it, and beyond 4 only as far as its ions' full charges lead. Unpaired electrons are tried where one of those states has a level for them. A listed state needn't be the defect's stable one anywhere in the gap, and at a high charge may include carriers that the host traps beside it. The supercell has 50 atoms, and its images lie 11.6 Å apart. There, at one mean-value k-point, away from Γ, VASP relaxed 81 defect structures with PBEsol, and then, with r²SCAN+rVV10, each defect's best at each charge that it held. A relaxation stops, often at its first step in the second functional, once it is predicted to gain under 4 meV more in the first or 8 meV in the second, and that gain is counted. One that runs out of steps may have up to 50 meV left. The size correction (after Kumagai and Oba) uses a static permittivity of 14 to 21 by axis.", "A limit is the Fermi level at which the first of these native defects costs nothing, and says nothing of whether a dopant dissolves or is shallow."], "caution": "The crystal's structure or ground state is in some doubt; see the notes after the results.", "values": {"host_band_gap_eV": 1.4, "p_type_limit_above_valence_band_eV": -0.08, "n_type_limit_below_conduction_band_eV": 0.25, "growth_for_these_limits": "the best for each doping"}, "structure": {"cell": {"a": 6.443, "b": 12.456, "c": 6.173}, "sites": [["Sr", "8j", 0.1912, 0.3594, 0], ["Zn", "4a", 0, 0, 0.25], ["P", "8j", 0.2089, 0.1109, 0]], "relaxed_in": "r²SCAN+rVV10", "starting_structure": "a calculated one from the Open Quantum Materials Database"}, "ground_state": {"method": "r²SCAN+rVV10", "program": "our DFT code", "energy_above_hull_meV_per_atom": 0, "magnetic_order": "none"}, "notes_on_the_results": {"notes": ["Aligned by the mean electrostatic potential, HSE06's valence-band top lies 0.27 eV below r²SCAN+rVV10's, and its conduction-band bottom 0.14 eV above r²SCAN+rVV10's, whose gap is 0.99 eV with the supercell's settings. The chemical potentials are bounded by the crystal's competing phases, calculated in our DFT code with r²SCAN+rVV10 at 0 K. Any lower form of its own formula is ignored.", "p-type limit: −0.08 eV, counted from the valence-band top into the gap, and so inside the band. Only with the Fermi level there would interstitial Zn (2+) cost nothing. By HSE06's edges that is too near the edge to tell whether p-type doping is hindered. This is in the growth that favours p-type doping most, with chemical potentials, counted from the elements at 0 K, of −1.95 eV for Sr, −0.58 eV for Zn and −0.57 eV for P, in equilibrium with solid Sr₃P₄ from the Materials Project and solid SrP from the Materials Project.", "In that growth, with the Fermi level at the valence-band top, the formation energies, in the order in which the donors would pin it, are 0.16 eV for interstitial Zn (2+), 0.73 eV for P on Zn (3+), 1.33 eV for the P vacancy (3+), 1.04 eV for P on Zn (2+, spin 1/2), 1.85 eV for interstitial P (3+), 1.26 eV for the P vacancy (2+, spin 1/2), 2.05 eV for Zn on P (3+), 1.39 eV for interstitial P (2+, spin 1/2), 4.79 eV for Sr on P (5+), 4.14 eV for Sr on P (4+, spin 1/2), 2.17 eV for Zn on P (2+, spin 1/2), 1.15 eV for interstitial P (+), 2.33 eV for interstitial Sr (2+), 3.85 eV for Sr on P (3+), 1.51 eV for P on Zn (+), 1.52 eV for the P vacancy (+), 1.72 eV for P on Sr (+), 2.64 eV for Zn on P (+) and 6.37 eV for Sr on P (+). Where a defect costs more at a greater charge, by these energies it never takes that charge with the Fermi level in the gap. Interstitial Zn (2+) has 4 P at 2.53 Å and 4 Sr at 2.99 Å.", "n-type limit: 0.25 eV, counted from the conduction-band bottom into the gap. With the Fermi level there, the Zn vacancy (2−) costs nothing. By HSE06's edges that is too near the edge to tell whether n-type doping is hindered. This is in the growth that favours n-type doping most, with chemical potentials, counted from the elements at 0 K, of −1.55 eV for Sr, −0.11 eV for Zn and −1.20 eV for P, in equilibrium with solid Sr₄Zn₅₁ from the Materials Project and solid SrZn₂P₂ from the Materials Project.", "In that growth, with the Fermi level at the conduction-band bottom, the formation energies, in the order in which the acceptors would pin it, are −0.50 eV for the Zn vacancy (2−), 0.41 eV for the Sr vacancy (2−), 0.96 eV for P on Sr (3−), 1.76 eV for P on Sr (2−, spin 1/2), 2.37 eV for Zn on P (2−, spin 1/2), 1.73 eV for interstitial P (−), 2.02 eV for P on Sr (−), 2.27 eV for Zn on P (−) and 7.14 eV for Sr on P (−). Where a defect costs more at a greater charge, by these energies it never takes that charge with the Fermi level in the gap. Around the Zn vacancy (2−), its 4 nearest P (at first 2.47 Å away) move about 0.2 Å outwards.", "P on Sr (3+), P on Sr (2+), Zn on P (5+) and Zn on P (4+) are left out, since each doesn't hold that charge here, and takes electrons from the valence band or from distant atoms. Sr on P (2+), the P vacancy (3−), the P vacancy (−), the P vacancy (2−), interstitial P (3−), interstitial P (2−), P on Sr (5−), P on Sr (4−), Sr on P (3−), Sr on P (2−) and Zn on P (3−) are left out, since each doesn't hold that charge here, and gives electrons to the conduction band or to distant atoms. Whether a defect holds a charge was tested only in PBEsol or r²SCAN, so a state that is left out might be held with the Fermi level between r²SCAN's band edge and HSE06's. The p-type limit lies beyond r²SCAN's own band edge, so such a state could pin the Fermi level sooner. A hole or an electron in a wide orbital that is made of a band's own states is taken to move with that band's edge from r²SCAN to HSE06. The formation energies above include that change, which is 0.54 eV for interstitial P (3+), 0.27 eV for interstitial P (2+, spin 1/2), 0.28 eV for Sr on P (+), 0.27 eV for P on Sr (2−, spin 1/2) and 0.56 eV for Sr on P (−).", "The remaining notes are on the crystal's structure and ground state.", "At its size, the gap in r²SCAN+rVV10 is typically 20 to 40% too narrow, by our tests, and can be under half the real one."]}, "run_times": {"this_property": ["Our DFT code, r²SCAN single point, 2 runs (10 atoms): 10 s (36 k-points) and 14 s (147 k-points) on 4 vCPUs (AMD EPYC).", "Our DFT code, r²SCAN single point with band energies, 2 runs (10 atoms, 36 k-points): 8 s (bands at 8 k-points) and 21 s (bands at 63 k-points) on 4 vCPUs (AMD EPYC).", "Our DFT code, HSE06 single point with band energies (10 atoms, 75 k-points, bands at 1 k-point): 2.1 min on 16 vCPUs (Intel Xeon).", "Our DFT code, r²SCAN single point with band energies (10 atoms, 75 k-points, bands at 4 k-points): 10 s on 4 vCPUs (Intel Xeon).", "Our DFT code, r²SCAN DFPT Γ-point phonons, permittivity and Born charges with their ground state (10 atoms, 96 k-points, further k-points of its own for the field's response): 40 s on 16 vCPUs (Intel Xeon).", "pydefect, finite-size charge corrections, 111 runs: 1 to 2 s each on 4 vCPUs, summing to 2.1 min.", "Its runs, timed or not, include those on the perfect crystal, and any on an element, but not those behind its hull of competing phases."]}}